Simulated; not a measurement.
{"formula": "CuAlS2", "space_group": "I-42d", "property": "core-level binding energy in X-ray photoemission", "of": {"line": "Cu 2p3/2"}, "method": {"name": "HSE06 without the valence electrons' spin–orbit coupling, with a core electron taken out of one atom in a supercell of 64 atoms, and the valence electrons relaxed (ΔSCF)", "program": "dft", "known_error": "In our tests without moments, this calculation in HSE06 put 15 measured lines of elements past Ti too low by 0.4 to 2.8 eV, so only differences between one element's crystals should be set against measurements."}, "notes": ["The hole leaves the supercell charged. The DFT code adds 0.33 eV for its periodic images, with the electrons' permittivity of 5.9 to 6.0 that it gives in r²SCAN.", "Counted from the valence band's top, an energy tells as much of that top as of the atom's charge, and a spectrum that is counted from the Fermi level would lie higher.", "The energies are the calculation's own, with no measured line to set their scale. In the supercell, the DFT code's search for a lower state of the electrons was off. Satellites, vibrations and surfaces are left out.", "The remaining notes are on the crystal's structure and ground state.", "r²SCAN puts Cu's and Ag's filled d levels too high, so such a compound's gap is typically 0.6 to 1.1 eV too narrow, and can close."], "structure": {"cell": {"a": 5.295, "c": 10.475}, "sites": [["Cu", "4a", 0, 0, 0], ["Al", "4b", 0, 0, 0.5], ["S", "8d", 0.2569, 0.25, 0.125]], "relaxed_in": "r²SCAN", "starting_structure": "a measured one from the Crystallography Open Database"}, "values": {"binding_energy_from_the_valence_band_top_eV": 929.36, "counted_from": "the valence band's top"}, "ground_state": {"method": "r²SCAN", "program": "dft", "energy_above_hull_meV_per_atom": 0, "magnetic_order": "none"}, "notes_on_the_results": {"notes": ["The same calculation in plain r²SCAN gives 935.44 eV. Part of that difference is the core's own, and alike in all of the element's crystals."]}, "run_times": {"this_property": ["HSE06 single point (8 atoms, 72 k-points): 12 s on 16 vCPUs (AMD EPYC).", "r²SCAN DFPT permittivity and Born charges with their ground state (8 atoms, 147 k-points, 147-point k-mesh for the density and further k-points of its own for the field's response): 8 s on 16 vCPUs (AMD EPYC).", "pydefect, image-charge correction: 1 s on 4 vCPUs (AMD EPYC).", "HSE06 ΔSCF core-level binding energy from a ground state and a spin-polarised core-hole run (64 atoms, 9 k-points): 18 min on 32 vCPUs (Intel Xeon).", "r²SCAN single point (8 atoms, 72 k-points): 5 s on 4 vCPUs (AMD EPYC).", "r²SCAN ΔSCF core-level binding energy from a ground state and a spin-polarised core-hole run (64 atoms, 9 k-points): 66 s on 16 vCPUs (AMD EPYC).", "Together these used 10 vCPU-hours."]}}